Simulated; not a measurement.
{"formula": "BiCdO2Cl", "space_group": "P2_1/m", "property": "relaxed structure and ground state", "method": {"name": "vdW-DF2", "program": "VASP 6.6.1", "in_general": "The crystal is relaxed with density functional theory in VASP, a plane-wave PAW code, using vdW-DF2, a nonlocal van der Waals functional, with spin. DFT starts from a learned potential's guess (PET-MAD or PET-OMat) where that lies near the starting structure, and from the starting structure too where the guess goes far. A few collinear magnetic orders are tried wherever a moment survives, and the relaxation keeps the starting symmetry unless such an order lowers it. All this is at 0 K, for perfectly ordered crystals, without zero-point energy, spin–orbit coupling or a Hubbard U. VASP gives the energies, forces and stresses, and our own optimiser moves the atoms and the cell, with the stress corrected for the finite cutoff.", "caveats": ["Spin–orbit coupling, which is left out, may narrow this gap. In our tests on 266 insulators with bismuth, pooled over methods from PBE and r²SCAN to hybrids and G₀W₀, it took 0.45 eV off the gap in the median, and up to 1.7."]}, "values": {"volume_Å3_per_atom": 21.29, "density_g_per_cm3": 6.07, "formation_energy_eV_per_atom": -1.394, "band_gap_eV": 2.65, "least_direct_gap_eV": 2.83, "magnetic_order": "none"}, "structure": {"cell": {"a": 6.416, "b": 4.313, "c": 7.788, "beta": 98.91}, "sites": [["Bi", "2e", 0.1858, 0.25, 0.3997], ["Cd", "2e", 0.1524, 0.25, 0.8981], ["O", "2e", 0.9539, 0.25, 0.5934], ["O", "2e", 0.9913, 0.25, 0.1439], ["Cl", "2e", 0.5199, 0.25, 0.7967]], "relaxed_in": "vdW-DF2", "starting_structure": "a measured one from the Crystallography Open Database", "before_relaxation": {"space_group": "P2_1/m", "cell": {"a": 6.059, "b": 4.14, "c": 7.588, "beta": 101.53}, "sites": [["Bi", "2e", 0.1899, 0.25, 0.4046], ["Cd", "2e", 0.1637, 0.25, 0.9092], ["O", "2e", 0.945, 0.25, 0.6], ["O", "2e", 0.987, 0.25, 0.136], ["Cl", "2e", 0.536, 0.25, 0.8182]]}}, "measured": ["Measured at 293 K: a = 6.059 Å, b = 4.140 Å, c = 7.588 Å and β = 101.53° (Kirik et al., Acta Crystallographica C, 2001; COD 2012362). The relaxed volume is 14.2% larger. In the measured cell, the relaxed fractional coordinates put every atom within 0.18 Å of its measured place."], "notes_on_the_results": {"notes": ["Relaxed BiCdO₂Cl: space group P2_1/m, 10 atoms in the primitive cell, 21.29 Å³ per atom, 6.07 g/cm³", "Neighbours: Bi has 4 O (1 at 2.18, 1 at 2.28 and 2 at 2.34 Å) and 3 Cl (2 at 3.38 and 1 at 3.48 Å). Cd has 4 O (1 at 2.31, 2 at 2.35 and 1 at 2.51 Å) and 1 Cl at 2.60 Å [distorted CdO₄Cl square pyramid]. O1 has 3 Bi (1 at 2.28 and 2 at 2.34 Å) and 1 Cd at 2.51 Å. O2 has 1 Bi at 2.18 Å and 3 Cd (1 at 2.31 and 2 at 2.35 Å). Cl has 1 Cd at 2.60 Å and 3 Bi (2 at 3.38 and 1 at 3.48 Å). The shortest Cd–Cd distance is 3.46 Å, Bi–Cd 3.63 Å and Bi–Bi 3.73 Å.", "The strongest bonds, judged by their lengths, form layers, and the shortest contact between those is Bi–Cl at 3.38 Å.", "Formation energy: −1.394 eV per atom, from rhombohedral Bi (space group R-3m), hcp Cd (space group P6_3/mmc), O₂ molecules and Cl₂ molecules.", "Magnetism: no moments survive from a start with parallel spins.", "Band gap (vdW-DF2): 2.65 eV, indirect, from a point near k = (0.07, 0.33, −0.5) to the zone-boundary point k = (0, 0, 0.5). The least direct gap is 2.83 eV, at the zone-boundary point k = (0, 0, 0.5). Spin–orbit coupling, which is left out, may narrow this gap. In our tests on 266 insulators with bismuth, pooled over methods from PBE and r²SCAN to hybrids and G₀W₀, it took 0.45 eV off the gap in the median, and up to 1.7. Here k is in the reciprocal axes of the conventional cell."]}, "run_times": {"this_calculation": ["VASP, vdW-DF2 single point (10 atoms, 24 k-points, spin-polarised, light settings): 58 s on 16 vCPUs (AMD EPYC).", "The learned potential PET-OMat, finite-difference Hessian to precondition DFT's relaxation, 2 runs (10 atoms): 11 to 12 s each on 4 vCPUs (Intel Xeon).", "VASP, vdW-DF2 relaxation, 2 runs (10 atoms): 4.5 min (96 k-points, 3 steps) and 6.1 min (24 k-points, 7 steps) on 16 vCPUs (AMD EPYC).", "VASP, vdW-DF2 single point with band energies (10 atoms, 48 k-points, bands at 133 k-points): 1.8 min on 16 vCPUs (AMD EPYC).", "Together these used 3.6 vCPU-hours."]}}